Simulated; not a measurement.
{"formula": "GdIn", "space_group": "P4/mmm", "property": "relaxed structure and formation energy", "method": {"name": "r²SCAN", "program": "dft", "known_error": "On alloys and other crystals with few anions or none in our tests, it missed measured formation enthalpies by 0.05 eV per atom and volumes by 1.5% on average. Its competing phases and elements may have used one too. Put on one zero, their energies agreed within 0.13 meV per atom in nine of ten, but about one magnetic run in fifty ended in another state."}, "notes": ["A learned potential took the relaxation's first steps, and DFT finished it. No distortion of lower symmetry was looked for, except any that an order of spins or orbitals brings, so the crystal may be unstable against one.", "The hull is built from a list of measured and predicted phases of these elements, in the same method. Most of those were relaxed by a learned potential and then loosely by DFT, which in a few left the potential's cell as it was.", "The states at the Fermi level are averaged over about 0.1 eV.", "The formation energy is relative to ferromagnetic hcp Gd and tetragonal In.", "r²SCAN can choose the wrong magnetic order in a metal."], "structure": {"cell": {"a": 3.446, "c": 4.531}, "sites": [["Gd", "1a", 0, 0, 0], ["In", "1d", 0.5, 0.5, 0.5]], "relaxed_in": "r²SCAN", "before_relaxation": {"source": "a measured one from the Crystallography Open Database", "space_group": "Pm-3m", "cell": {"a": 3.83}, "sites": [["Gd", "1a", 0, 0, 0], ["In", "1b", 0.5, 0.5, 0.5]]}}, "values": {"formation_energy_eV_per_atom": -0.613, "energy_above_hull_meV_per_atom": 0, "cohesive_energy_eV_per_atom": 3.82, "band_gap_eV": 0.0, "states_at_fermi_level_per_eV_per_atom": 0.6, "unenhanced_sommerfeld_coefficient_mJ_per_K2_per_mol_of_atoms": 1.42, "density_g_per_cm3": 8.4, "volume_Å3_per_atom": 26.9, "magnetic_order": "antiferromagnetic", "kind_of_order_is_decided_in_this_method": true, "net_moment_μB_per_formula_unit": 0.0, "dimensions_of_bonding": 3, "is_polar": false, "nearest_neighbours_Å": {"Gd–In": 3.33}, "neighbours": {"Gd": "8 In at 3.33 Å and 4 Gd at 3.45 Å [cuboctahedron]", "In": "8 Gd at 3.33 Å and 4 In at 3.45 Å [cuboctahedron]"}, "lowest_mixture_of_other_formulas": [{"formula": "Gd3In2", "space_group": "P4/mbm", "share_of_atoms": 0.556, "formation_energy_eV_per_atom": -0.525, "structure_is_by_analogy": true}, {"formula": "Gd3In5", "space_group": "Cmcm", "share_of_atoms": 0.444, "formation_energy_eV_per_atom": -0.593, "structure_is_by_analogy": true}], "energy_above_that_mixture_meV_per_atom": -58}, "measured": ["The calculation began from the structure of COD 2310167 (Baenziger and Moriarty, Acta Crystallographica 14, 948, 1961).", "The measured magnetic order is antiferromagnetic, for the crystal whose published structure has space group Pm-3m (quoted by Biswas et al., arXiv:2410.22504, 2024).", "A real order can be non-collinear, or repeat over a longer distance than any of the few arrangements that are calculated.", "Measured: volume 26.70 Å³/atom (diffraction)."], "notes_on_the_results": {"notes": ["The crystal's relaxation began in space group Pm-3m with 2 atoms in the primitive cell, and didn't keep that symmetry.", "Another structure of this formula, one built by analogy with a form of GdGa, in space group Cmcm, lies 17 meV per atom above the crystal."]}, "run_times": {"relaxation_and_ground_state": ["r²SCAN single point, 8 runs (spin-polarised): from 4 s (2 atoms, 1,458 k-points, light settings) to 22 s (4 atoms, 1,024 k-points, light settings) on 4 vCPUs, summing to 89 s.", "r²SCAN relaxation, 7 runs (spin-polarised): from 6 s (4 atoms, 384 k-points, 2 steps) to 61 s (4 atoms, 1,960 k-points, 5 steps) on 4 vCPUs, summing to 3.1 min.", "r²SCAN single point with band energies (4 atoms, 1,960 k-points, bands at 205 k-points, spin-polarised): 17 s on 4 vCPUs (AMD EPYC 9R45).", "Together these used 20 vCPU-minutes."]}}